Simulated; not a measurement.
{"formula": "Ba2InBi3", "space_group": "Pnma", "property": "orbital make-up of the electronic states", "method": {"name": "r²SCAN+rVV10, with Löwdin's projections of the states", "program": "our DFT code", "known_error": "In our tests on 61 crystals, our DFT code and VASP agreed within 0.05 eV on a centre and 1 point on a share nine times in ten, but another choice of orbitals often changes a share by 10 to 60% of itself, and typically moves a centre by 0.1 eV, or by 0.3 for an early metal's d and 0.7 for a metal's p."}, "notes": ["Our DFT code projects the states on free atoms' orbitals, made orthogonal by Löwdin's method, and our own script averages over energy, so counts and shares are approximate.", "A shell's centre is the mean energy of the middle 80% of its filled states, over all its element's atoms, and its marks are the means around their 10% and 90% points. Its count includes its share of the bonds, so a formally empty shell has one too.", "Energies are from the Fermi level, and states are counted down to −17 eV. A shell may have gaps between its marks, so its centre is a mean and needn't be a level. Weight in a distant band can pull a mark far out, and the centre too.", "Densities of states are of both spins, and are converged to about 5%, except beside narrow peaks and in dips. Those at the Fermi level are averaged over about 0.1 eV, so beside a steep edge they take in its tail.", "The rest of the states lies in shells that aren't named, such as most elements' outer s, or in no orbital, as between the atoms. Most metals' empty p shells aren't projected on, so their neighbours' counts and shares take in part of that weight.", "The empty d shell of Ba is projected on for the shares, and not for the counts.", "The d shell of Ba is wide enough to take in part of the neighbours' states, so its weight at the Fermi level can be too high.", "These states are calculated without spin–orbit coupling, which would split Ba 5p, Bi 6p and In 5p."], "values": {"filled_shells": {"Ba 5p": {"electrons_per_atom": 6.0, "centre_eV": -14.1, "lower_mark_eV": -14.3, "upper_mark_eV": -13.7}, "In 5s": {"electrons_per_atom": 1.4, "centre_eV": -5.34, "lower_mark_eV": -8.6, "upper_mark_eV": -1.5}, "In 5p": {"electrons_per_atom": 2.0, "centre_eV": null, "lower_mark_eV": null, "upper_mark_eV": -0.8}, "Bi 6s": {"electrons_per_atom": 1.8, "centre_eV": -10.68, "lower_mark_eV": -11.8, "upper_mark_eV": -7.7}, "Bi 6p": {"electrons_per_atom": 3.9, "centre_eV": -2.12, "lower_mark_eV": -4.8, "upper_mark_eV": -0.6}}, "states_at_the_fermi_level_per_eV_per_atom": 0.27, "mean_states_per_eV_per_atom_in_ranges_from_the_fermi_level": {"−1.5 to 0 eV": 0.51, "−0.3 to 0 eV": 0.34, "0 to 0.3 eV": 0.3, "0 to 1.5 eV": 0.4}, "shares_at_the_fermi_level_percent": {"Bi 6p": 55, "Ba 5d": 21, "In 5p": 11, "In 5s": 5, "Bi 6s": 4, "the rest": 4}, "states_at_the_fermi_level_per_eV_per_atom_of_its_element": {"Ba 5d": 0.17, "In 5s": 0.078, "In 5p": 0.18, "Bi 6s": 0.02, "Bi 6p": 0.3}}, "structure": {"cell": {"a": 7.936, "b": 5.083, "c": 21.924}, "sites": [["Ba", "4c", 0.1667, 0.25, 0.2132], ["Ba", "4c", 0.1814, 0.25, 0.4275], ["In", "4c", 0.4824, 0.25, 0.5621], ["Bi", "4c", 0.032, 0.25, 0.6534], ["Bi", "4c", 0.1562, 0.25, 0.815], ["Bi", "4c", 0.2221, 0.25, 0.0491]], "relaxed_in": "r²SCAN+rVV10", "starting_structure": "a calculated one from the Alexandria database"}, "ground_state": {"method": "r²SCAN+rVV10", "program": "our DFT code", "energy_above_hull_meV_per_atom": 20, "magnetic_order": "none"}, "notes_on_the_results": {"notes": ["Part of In 5p lies far down, among the s bands, which pull its lower mark down to −11.4 eV, and can pull its centre too, which comes out at −3.73 eV, so neither is given as a value.", "Within 1.5 eV of the Fermi level the density of states, per eV and atom and averaged over about 0.1 eV, is highest (0.69) at −0.55 eV. Within 1.5 eV of the Fermi level it is lowest (0.23) at −0.05 eV."]}, "run_times": {"this_property": ["Our DFT code, r²SCAN+rVV10 single point with density of states, 2 runs (24 atoms, 105 k-points, 351-point k-mesh for the density of states): 78 s to 3.0 min each on 16 vCPUs.", "Of these, the runs added for the analysis of the shells (methods run: r²SCAN+rVV10) used 49 vCPU-minutes.", "Of these, the runs added for the analysis of the Fermi level (methods run: r²SCAN+rVV10) used 21 vCPU-minutes.", "A calculation may also rest on runs that weren't added for it."]}}